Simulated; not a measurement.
{"series": "Fe in place of Al at the dislocations of AlN", "what_changes": "the dislocation", "about": "These values are gathered from the members' own records, and the series may have further members that aren't given here. A pair of members is compared in the methods that have both. The methods disagree on it if two put it in opposite orders, each by more than any stated margin, and it's otherwise too close to tell if one is within that margin. Signs are counted likewise. A percentage is null where the mean size is within the margin. Agreement between methods doesn't show that they're right.", "quantities": [{"quantity": "the binding energy at the best place found, with the Fermi level at mid-gap unless a note says otherwise, in eV (positive for attraction)", "methods_and_checks": ["Plane-wave PAW DFT, on periodic arrays of dislocations 1 to 4 nm apart. r²SCAN relaxed the structures, and the other methods are single points. This kind of calculation missed its small check against measurements. In Si, r²SCAN binds neutral O 44% and neutral B 90% more strongly than measured, and neutral Au 53% more weakly, though measurements average over sites. A weaker check of sites, mostly against images of nitride alloys, passed with 9 of 10: in eight cases in GaN, AlN and diamond (four from one experiment) r²SCAN puts the solute on the observed side of the core, as its size alone would, and in GaN it picks the dislocation that gathers more Al, but not the one that gathers more Mg. Binding energies in other hosts, and the charge levels, are unchecked."], "members": [{"member": "perfect basal screw dislocation (shuffle set)", "note": "Its charge is −1 at the core and 0 in the perfect crystal.", "r²SCAN": 0.68, "HSE06": 0.68, "dielectric-dependent r²SCAN hybrid": 0.69}, {"member": "threading edge (a-type) dislocation (4 ring)", "note": "Its charge is −1 at the core and 0 in the perfect crystal. Its record lists doubts.", "r²SCAN": 1.26, "HSE06": 1.09, "dielectric-dependent r²SCAN hybrid": 1.04}, {"member": "threading screw (c-type) dislocation", "r²SCAN": 1.78, "HSE06": 1.33, "dielectric-dependent r²SCAN hybrid": 1.04}, {"member": "threading mixed (a+c) dislocation", "note": "Its charge is −1 at the core and 0 in the perfect crystal. Its record lists doubts.", "r²SCAN": 1.15, "HSE06": 0.96, "dielectric-dependent r²SCAN hybrid": 0.89}], "agreement": {"margin": 0.03, "all methods": {"on_each_member's_sign": {"agree": 4, "disagree": 0}, "on_each_pair's_order": {"agree": 5, "disagree": 0, "too_close_to_tell": 1}}, "HSE06 against r²SCAN": {"on_each_member's_sign": {"agree": 4, "disagree": 0}, "on_each_pair's_order": {"agree": 6, "disagree": 0}, "mean_difference": -0.202, "mean_absolute_difference_as_percent_of_the_mean_size": 16.6, "mean_absolute_difference_in_changes_between_members_as_percent_of_their_mean_size": 40.2}, "dielectric-dependent r²SCAN hybrid against r²SCAN": {"on_each_member's_sign": {"agree": 4, "disagree": 0}, "on_each_pair's_order": {"agree": 5, "disagree": 0, "too_close_to_tell": 1}, "mean_difference": -0.302, "mean_absolute_difference_as_percent_of_the_mean_size": 25.3, "mean_absolute_difference_in_changes_between_members_as_percent_of_their_mean_size": 67.2}}}]}